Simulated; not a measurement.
{"formula": "BaAg5In2", "space_group": "Immm", "property": "optical response and colour of a metal", "method": {"name": "r²SCAN", "program": "dft", "known_error": "In our tests on 21 metals, its reflectance near 633 nm missed the measured one by 4 percentage points in the median, but by 19 to 28 in copper, TiN and AuAl₂, and in an earlier test by 38 in VN."}, "notes": ["The spectrum is that of independent particles, without local fields or spin–orbit coupling. The free electrons' damping isn't calculated, but taken as 0.1 eV. The transitions between bands are smeared by 0.1 eV, and their lifetimes, which would smooth peaks and dips, are left out.", "A reflectance is a flat surface's at normal incidence, and the colour is that of its mirror reflection in daylight. They and ε are means over polarisations. The film is free-standing and has that mean ε, and the sunlight is AM1.5G. The sphere is far smaller than the wavelength, and a value for a range is a mean over photon energy.", "r²SCAN puts the filled d bands of Ag too high, so any transitions from them begin too low, in a true metal by some tenths of an eV.", "The lowest plasmon is taken as the first energy at which ε₁ rises through zero with an ε₂ under 2, or under 5 if that zero is sharp. The strongest peak of energy loss can lie far higher. Over 8 eV ε₁ often grazes zero, so the plasmon can be many eV wide, and another zero could have counted. Its energy hasn't been tested against measurement."], "structure": {"cell": {"a": 4.434, "b": 7.584, "c": 11.34}, "sites": [["Ba", "2a", 0, 0, 0], ["Ag", "2d", 0.5, 0, 0.5], ["Ag", "8l", 0, 0.1825, 0.372], ["In", "4j", 0.5, 0, 0.2525]], "relaxed_in": "r²SCAN", "starting_structure": "a calculated one from the Alexandria database"}, "values": {"unscreened_plasma_energy_of_free_electrons_eV": 5.02, "least_unscreened_plasma_energy_over_polarisations_eV": 4.37, "polarisation_of_plasmon_and_onset": "along a", "lowest_plasmon_eV": 8.0, "interband_onset_eV": null, "reflectance_percent": {"450 nm": 67, "550 nm": 77, "633 nm": 79, "650 nm": 78}, "permittivity_at_633_nm": {"ε1": -19, "ε2": 13}, "interband_ε2": {"0.5 eV": 62, "0.75 eV": 36, "1 eV": 33, "1.25 eV": 33, "1.5 eV": 26, "2 eV": 12, "3 eV": 4.2, "5 eV": 4.3}, "plasmonic_quality_−ε1/ε2_at_633_nm": 1.4, "colour_CIELAB": {"L*": 90, "a*": -1, "b*": 8, "C*": 8}, "sunlight_absorbed_by_an_opaque_piece_percent": 27, "daylight_through_a_10_nm_film_percent": 36, "width_of_hyperbolic_range_eV": 0.0, "absorption_of_a_small_sphere_in_water_um2_per_um3": {"400 to 700 nm": 30, "700 to 1350 nm": 3.8}, "mean_interband_ε2_from_800_to_2500_nm": 35}, "ground_state": {"method": "r²SCAN", "program": "dft", "energy_above_hull_meV_per_atom": 89, "magnetic_order": "none"}, "notes_on_the_results": {"notes": ["The free electrons' plasma energy is 5.02 eV (5.5 along a, 5.2 along b and 4.4 along c). The plasmon is given for light polarised along a, where the crystal conducts best. With the transitions between bands, the lowest plasmon lies at 8.00 eV, where that polarisation's ε₁ rises through zero and ε₂, with the free electrons' part, is 1.6. By axis, the lowest plasmons are: none under 8 eV along a, 7.19 eV (a zero at 3.92 eV is too damped) along b and 7.82 eV (a zero at 3.83 eV is too damped) along c.", "Up to 8 eV, the mean ε₂ of the transitions between bands has a local peak of 6.0 at 4.2 eV. For light polarised along a, the ε₂ of the transitions between bands is already over 1 at 0.3 eV, the lowest energy that is looked at, so no onset is given. A clear window, in which it stays under 1 just above the plasmon, is looked for only where the plasmon lies under 5 eV.", "At 633 nm, depending on the polarisation, it reflects 78% along a, 83% along b and 75% along c, a contrast of 8 points.", "Between 0.5 and 5 eV, a small sphere of it in water absorbs with its most prominent peak at 3.28 eV, where its cross-section for each volume is 102 μm² per μm³ and ε is −3.4 + 2.9i for the polarisation that absorbs most. The sphere's plasmon needs ε₁ near −3.5 and a small ε₂.", "From 7.20 eV to 8 eV, the highest that is looked at, ε₁ is negative for one polarisation and positive for another, and that is the widest of several such stretches. But to count as hyperbolic it has to be larger in size than ε₂ in both, and no such range is 0.05 eV wide. Within that stretch it comes nearest at 7.56 eV, where ε is −0.11 + 1.8i along a, 0.36 + 2.0i along b and −0.24 + 1.2i along c."]}, "run_times": {"this_property": ["r²SCAN single point with independent-particle optics (8 atoms, 320 k-points, 80-point k-mesh for the optics, 127 bands, k·p interpolation between the k-points): 80 s on 4 vCPUs (Intel Xeon)."]}}